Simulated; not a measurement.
{"formula": "SrAl2Si2", "space_group": "P-3m1", "property": "vacancy", "of": {"defect": "Si vacancy", "charge": 0}, "method": {"name": "r²SCAN supercell, relaxed in a fixed cell", "program": "dft", "known_error": "In 25 pure metals the vacancy's energy was 0.3 eV from the measured one on average and up to 1.1 eV off; no alloy or metallic compound was checked, and of magnetic compounds only two oxides, whose O vacancies were 0.3 and 0.9 eV too high."}, "caution": "The crystal's structure or ground state is in some doubt; see the notes after the results.", "values": {"formation_energy_with_its_atom_put_in_its_element_eV": null, "element_as": null, "change_of_net_moment_muB": null}, "structure": {"cell": {"a": 4.191, "c": 7.443}, "sites": [["Sr", "1a", 0, 0, 0], ["Al", "2d", "1/3", "2/3", 0.3755], ["Si", "2d", "1/3", "2/3", 0.7226]], "relaxed_in": "r²SCAN", "starting_structure": "a calculated one from the Materials Project"}, "ground_state": {"method": "r²SCAN", "program": "dft", "energy_above_hull_meV_per_atom": 0, "magnetic_order": "none"}, "notes_on_the_results": {"notes": ["Its energy isn't settled. It seems to shift the Fermi level of so small a supercell, which can make its energy far too high. In a supercell of 50 atoms that repeats every 10.4 Å, the calculation gave 2.09 eV for the vacancy, against Si (space group Fd-3m). A lone vacancy's energy in this crystal may be very different, so nothing here counts as a value. A learned potential (PET-OMat) gave DFT its first guess.", "The remaining notes are on the crystal's structure and ground state.", "Learned potentials relaxed some other structures of this formula and put them higher, and DFT didn't calculate them, so one may still be lower."]}, "run_times": {"this_property": ["The learned potential PET-OMat, relaxations of a supercell with a vacancy (49 atoms, 1 defect position): 32 s on 16 vCPUs (Intel Xeon).", "r²SCAN relaxation in a fixed cell, 2 runs (18 k-points, 4 steps): 35 s (50 atoms) and 46 s (49 atoms) on 16 vCPUs (AMD EPYC).", "r²SCAN single point, 3 runs: from 17 s (5 atoms, 1,500 k-points) to 4.0 min (49 atoms, 150 k-points) on 16 vCPUs (AMD EPYC), summing to 4.8 min.", "r²SCAN single point (5 atoms, 180 k-points): 12 s on 4 vCPUs (AMD EPYC).", "Together these used 1.8 vCPU-hours.", "Its runs, timed or not, include those on the perfect crystal, but not any shared ones behind its element's energy."]}}